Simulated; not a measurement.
{"formula": "Bi12SnO20", "space_group": "I23", "property": "surface energy and band edges", "of": {"face": "(2 1 1)", "terminations": ["O (out of BiO), with Bi3O at 0.73 Å beneath it as cut", "O, with Bi at 0.18 Å, Bi (out of BiO) at 0.62 Å and 2 O at 1.12 Å beneath it as cut"]}, "method": {"name": "r²SCAN on a slab", "program": "dft"}, "notes": ["The cut isn't flat, but goes round some atoms.", "The cut breaks 11.6 Bi–O (2.23 to 2.60 Å) bonds per nm², for the two new faces together.", "The slab's two sides differ, so its energy and stress are their means, and any pair of numbers is in the order of the terminations.", "The slab is bare and stoichiometric. A learned potential (PET-OMat) chose its cut.", "The values leave out spin–orbit coupling.", "The remaining notes are on the crystal's structure and ground state.", "With spin–orbit coupling a gap in r²SCAN is usually too narrow, so it needn't be nearer the real one than the gap without."], "caution": "Some of these results are doubtful; see the notes after them.", "values": {"mean_surface_energy_J_per_m2": null, "ionisation_energy_eV": null, "electron_affinity_eV": null}, "structure": {"cell": {"a": 10.26}, "sites": [["Bi", "24f", 0.0153, 0.1767, 0.3198], ["Sn", "2a", 0, 0, 0], ["O", "8c", 0.1888, 0.1888, 0.1888], ["O", "8c", 0.3894, 0.3894, 0.3894], ["O", "24f", 0.0119, 0.3661, 0.7455]], "relaxed_in": "r²SCAN", "starting_structure": "a calculated one from the Materials Cloud three-dimensional crystals database, as copied in the data set Massive Atomic Diversity", "slab": {"atoms": 165, "thickness_A": 20.9, "surface_cell": {"a": 8.89, "b": 14.51, "gamma": 90.0}}}, "ground_state": {"method": "r²SCAN", "program": "dft", "energy_above_hull_meV_per_atom": 16, "magnetic_order": "none"}, "notes_on_the_results": {"notes": ["As cut, the slab has an electric field inside, from a polar cut or from charge that passes between its sides, and it wasn't relaxed. Another termination of this face needn't have one. Such a field tilts a slab's levels, and makes its energy depend on its thickness. So its figures are unreliable, and none is given as a value.", "The remaining notes are on the crystal's structure and ground state.", "The ground state's band edges weren't searched for again with spin–orbit coupling, so its gap with that may be too wide.", "Without spin–orbit coupling, a wide gap in r²SCAN of an oxide of Bi is typically within about 10% of the measured edge of absorption."], "on_the_method": {"known_error": "None applies, since it gives no value."}}, "run_times": {"this_property": ["The learned potential PET-OMat, first guess at the structure, which DFT may not use (33 atoms): 13 s on 4 vCPUs (AMD EPYC).", "The learned potential PET-OMat, screening and relaxations of candidate slabs, 7 runs: from 17 s (at most 128 atoms) to 7.8 min (at most 200 atoms, 6 faces) on 16 vCPUs (AMD EPYC), summing to 24 min.", "r²SCAN single point, 16 runs: from 19 s (66 atoms, 4 k-points, cell with vacuum) to 15 min (165 atoms, 28 k-points, cell with vacuum) on 16 vCPUs (AMD EPYC), summing to 51 min.", "r²SCAN single point, 4 runs (33 atoms): from 37 s (32 k-points) to 63 s (36 k-points) on 4 vCPUs (AMD EPYC), summing to 3.2 min.", "r²SCAN relaxation in a fixed cell, 8 runs (cell with vacuum): from 25 s (66 atoms, 4 k-points, 6 steps) to 4.0 min (198 atoms, 2 k-points, 9 steps) on 16 vCPUs (AMD EPYC), summing to 15 min.", "r²SCAN single point with band energies, 4 runs (cell with vacuum): from 2.1 min (99 atoms, 4 k-points, bands at 12 k-points) to 8.0 min (198 atoms, 4 k-points, bands at 10 k-points) on 16 vCPUs (AMD EPYC), summing to 19 min.", "r²SCAN single point with band energies (33 atoms, 3×3×3 k-mesh, bands at 1 k-point): 14 s on 4 vCPUs (AMD EPYC).", "HSE06 single point with band energies (33 atoms, 3×3×3 k-mesh, bands at 1 k-point): 80 s on 16 vCPUs (AMD EPYC).", "HSE06 single point, 2 runs (66 atoms, 4 k-points, cell with vacuum): 26 to 74 min each on 16 vCPUs (AMD EPYC).", "HSE06 single point (132 atoms, 2 k-points, cell with vacuum): 82 min on 32 vCPUs (Intel Xeon).", "Together these used 100 vCPU-hours.", "These runs were for 6 cuts of its faces together."]}}